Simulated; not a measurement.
{"series": "Permittivity and gap: perovskite SrTiO₃ with 1 La for Sr and 1 M for Sr in 4 formula units, in the lowest arrangement found, stress-free", "what_changes": "M", "about": "These values are gathered from the members' own records, and the series may have further members that aren't given here. A pair of members is compared in the methods that have both. The methods disagree on it if two put it in opposite orders, each by more than any stated margin, and it's otherwise too close to tell if one is within that margin. Signs are counted likewise. A percentage is null where the mean size is within the margin. Agreement between methods doesn't show that they're right.", "quantities": [{"quantity": "1000 over the mean static permittivity", "methods_and_checks": ["DFT in VASP at 0 K, in small ordered cells, from structures that the learned potential PET-MAD proposed. Each functional has its own relaxations. A ferroelectric cell's permittivity is that of one frozen domain. So a dopant or strain that makes it more polar can lower it here, and yet raise it at room temperature, by bringing the Curie point nearer. No such permittivity has a check against measurements. Of the checks against measurements that bear on such cells, r²SCAN+rVV10 passed 2 and missed 3, as the members' records say. It missed the check of changes with doping and alloying. A doped cell is one arrangement in one shape of cell, either of which can decide the sign of a change. Undoped SrTiO₃ is slightly ferroelectric here in r²SCAN+rVV10 and PBEsol, but not in the LDA, so a change that undoes this can raise its permittivity. The real crystal isn't polar even when cold, because of its ions' quantum motion, which is left out here."], "members": [{"member": "Li", "note": "By formal charges, its ions' shifts give a polarisation in µC/cm² of 32.5 in r²SCAN+rVV10, 33.4 in PBEsol and 31.3 in the LDA. Its own record lists a doubt.", "r²SCAN+rVV10": 17.5, "PBEsol": 16.4, "LDA": 17.9}, {"member": "Na", "note": "By formal charges, its ions' shifts give a polarisation in µC/cm² of 5.7 in r²SCAN+rVV10, 9.2 in PBEsol and 1.4 in the LDA. Its own record lists a doubt.", "r²SCAN+rVV10": 1.9, "PBEsol": 2.0, "LDA": 2.6}], "agreement": {"margin": 0.4, "all methods": {"on_each_member's_sign": {"agree": 2, "disagree": 0}, "on_each_pair's_order": {"agree": 1, "disagree": 0}}, "PBEsol against r²SCAN+rVV10": {"on_each_member's_sign": {"agree": 2, "disagree": 0}, "on_each_pair's_order": {"agree": 1, "disagree": 0}, "mean_difference": -0.5, "mean_absolute_difference_as_percent_of_the_mean_size": 6.2, "mean_absolute_difference_in_changes_between_members_as_percent_of_their_mean_size": 7.7}, "LDA against r²SCAN+rVV10": {"on_each_member's_sign": {"agree": 2, "disagree": 0}, "on_each_pair's_order": {"agree": 1, "disagree": 0}, "mean_difference": 0.55, "mean_absolute_difference_as_percent_of_the_mean_size": 5.7, "mean_absolute_difference_in_changes_between_members_as_percent_of_their_mean_size": 1.9}}}, {"quantity": "the permittivity between fields of ±1 MV/cm along the most polarisable axis", "methods_and_checks": ["DFT in VASP at 0 K, in small ordered cells, from structures that the learned potential PET-MAD proposed. Each functional has its own relaxations. Of the checks against measurements that bear on such cells, r²SCAN+rVV10 passed none and missed 1, as the members' records say. A doped cell is one arrangement in one shape of cell, either of which can decide the sign of a change."], "members": [{"member": "Li", "note": "Its own record lists a doubt.", "r²SCAN+rVV10": 77.7, "PBEsol": 85.6, "LDA": 73.7}, {"member": "Na", "note": "The field switches it in PBEsol. Its own record lists a doubt.", "r²SCAN+rVV10": 212.0, "PBEsol": 223.0, "LDA": 180.0}], "agreement": {"margin": 5.4, "all methods": {"on_each_member's_sign": {"agree": 2, "disagree": 0}, "on_each_pair's_order": {"agree": 1, "disagree": 0}}, "PBEsol against r²SCAN+rVV10": {"on_each_member's_sign": {"agree": 2, "disagree": 0}, "on_each_pair's_order": {"agree": 1, "disagree": 0}, "mean_difference": 9.45, "mean_absolute_difference_as_percent_of_the_mean_size": 6.5, "mean_absolute_difference_in_changes_between_members_as_percent_of_their_mean_size": 2.3}, "LDA against r²SCAN+rVV10": {"on_each_member's_sign": {"agree": 2, "disagree": 0}, "on_each_pair's_order": {"agree": 1, "disagree": 0}, "mean_difference": -18.0, "mean_absolute_difference_as_percent_of_the_mean_size": 12.4, "mean_absolute_difference_in_changes_between_members_as_percent_of_their_mean_size": 20.8}}}, {"quantity": "the gap, in eV", "methods_and_checks": ["DFT in VASP at 0 K, in small ordered cells, from structures that the learned potential PET-MAD proposed. Each functional has its own relaxations, but for the hybrids and any G₀W₀, which are on the r²SCAN+rVV10 structures. Of the checks against measurements that bear on such cells, HSE06 passed 1 and missed none, as the members' records say. A doped cell is one arrangement in one shape of cell, either of which can decide the sign of a change."], "members": [{"member": "Li", "note": "Its own record lists a doubt.", "r²SCAN+rVV10": 2.69, "PBEsol": 2.31, "LDA": 2.26, "HSE06": 3.85, "dielectric-dependent hybrid": 3.86}, {"member": "Na", "note": "Its own record lists a doubt.", "r²SCAN+rVV10": 2.53, "PBEsol": 2.2, "LDA": 2.15, "HSE06": 3.66, "dielectric-dependent hybrid": 3.56}], "agreement": {"margin": 0.02, "all methods": {"on_each_member's_sign": {"agree": 2, "disagree": 0}, "on_each_pair's_order": {"agree": 1, "disagree": 0}}, "PBEsol against r²SCAN+rVV10": {"on_each_member's_sign": {"agree": 2, "disagree": 0}, "on_each_pair's_order": {"agree": 1, "disagree": 0}, "mean_difference": -0.355, "mean_absolute_difference_as_percent_of_the_mean_size": 13.6, "mean_absolute_difference_in_changes_between_members_as_percent_of_their_mean_size": 31.3}, "LDA against r²SCAN+rVV10": {"on_each_member's_sign": {"agree": 2, "disagree": 0}, "on_each_pair's_order": {"agree": 1, "disagree": 0}, "mean_difference": -0.405, "mean_absolute_difference_as_percent_of_the_mean_size": 15.5, "mean_absolute_difference_in_changes_between_members_as_percent_of_their_mean_size": 31.3}, "HSE06 against r²SCAN+rVV10": {"on_each_member's_sign": {"agree": 2, "disagree": 0}, "on_each_pair's_order": {"agree": 1, "disagree": 0}, "mean_difference": 1.15, "mean_absolute_difference_as_percent_of_the_mean_size": 43.9, "mean_absolute_difference_in_changes_between_members_as_percent_of_their_mean_size": 18.7}, "dielectric-dependent hybrid against r²SCAN+rVV10": {"on_each_member's_sign": {"agree": 2, "disagree": 0}, "on_each_pair's_order": {"agree": 1, "disagree": 0}, "mean_difference": 1.1, "mean_absolute_difference_as_percent_of_the_mean_size": 42.1, "mean_absolute_difference_in_changes_between_members_as_percent_of_their_mean_size": 87.5}}}]}